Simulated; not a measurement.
{"formula": "SrY2O4", "space_group": "Pnma", "property": "shifts of the vibrations at Γ with pressure", "method": {"name": "harmonic modes at Γ, from force constants by perturbation theory in r²SCAN, in cells with 2% less and more volume, with the shape and atoms relaxed", "program": "The DFT code, with our own scripts for the modes and their slopes", "known_error": "In our tests on 14 insulators without moments, half of 62 measured slopes, all under 10 cm⁻¹ per GPa, were met within 0.4, and nine in ten within 1.1."}, "notes": ["A Grüneisen parameter is −d ln ν/d ln V, and a slope is that times the frequency over the bulk modulus, both at zero pressure and 0 K.", "In our tests, two codes' Grüneisen parameters differed by up to 0.15 for lines above 170 cm⁻¹, and mostly by up to 0.4 for those from 90 to 150, and none under 90 was compared. For a line near 90 cm⁻¹ that pressure softens fast, they were −5.9 and −4.4.", "Polar modes are taken at their transverse frequencies.", "The remaining notes are on the crystal's structure and ground state.", "The gap in r²SCAN is typically 20 to 30% too narrow, by our tests."], "structure": {"cell": {"a": 10.072, "b": 3.409, "c": 11.92}, "sites": [["Sr", "4c", 0.2472, 0.25, 0.1496], ["Y", "4c", 0.0769, 0.25, 0.3879], ["Y", "4c", 0.0771, 0.25, 0.8895], ["O", "4c", 0.075, 0.25, 0.5773], ["O", "4c", 0.2886, 0.25, 0.8249], ["O", "4c", 0.3742, 0.25, 0.5199], ["O", "4c", 0.4853, 0.25, 0.2839]], "relaxed_in": "r²SCAN", "starting_structure": "a measured one from the Crystallography Open Database"}, "values": {"highest_mode_slope_cm-1_per_GPa": 4.7, "highest_mode_gruneisen_parameter": 0.9, "least_gruneisen_parameter_of_modes_from_50_cm-1": -0.6, "modes": [{"frequency_cm-1": 71, "symmetry": "Au", "allowed_in": "neither Raman nor infrared", "gruneisen_parameter": 3.4, "slope_cm-1_per_GPa": 2.0, "kinetic_energy_and_motion": "Y 47%, Sr 44%"}, {"frequency_cm-1": 74, "symmetry": "B3u", "allowed_in": "infrared", "gruneisen_parameter": 3.2, "slope_cm-1_per_GPa": 2.0, "kinetic_energy_and_motion": "Y 54%, O 36%"}, {"frequency_cm-1": 78, "symmetry": "Ag", "allowed_in": "Raman", "gruneisen_parameter": -0.6, "slope_cm-1_per_GPa": -0.4, "kinetic_energy_and_motion": "Y 63%, Sr 19%, O 18%"}, {"frequency_cm-1": 79, "symmetry": "B1g", "allowed_in": "Raman", "gruneisen_parameter": 4.1, "slope_cm-1_per_GPa": 2.7, "kinetic_energy_and_motion": "Sr 91%"}, {"frequency_cm-1": 86, "symmetry": "B3g", "allowed_in": "Raman", "gruneisen_parameter": 3.8, "slope_cm-1_per_GPa": 2.7, "kinetic_energy_and_motion": "Sr 99%"}, {"frequency_cm-1": 86, "symmetry": "B1u", "allowed_in": "infrared", "gruneisen_parameter": 1.5, "slope_cm-1_per_GPa": 1.1, "kinetic_energy_and_motion": "Sr 47%, Y 42%"}, {"frequency_cm-1": 89, "symmetry": "B2u", "allowed_in": "infrared", "gruneisen_parameter": 4.3, "slope_cm-1_per_GPa": 3.3, "kinetic_energy_and_motion": "Sr 53%, Y 43%"}, {"frequency_cm-1": 90, "symmetry": "Au", "allowed_in": "neither Raman nor infrared", "gruneisen_parameter": 2.6, "slope_cm-1_per_GPa": 2.0, "kinetic_energy_and_motion": "Y 59%, Sr 30%"}, {"frequency_cm-1": 101, "symmetry": "Au", "allowed_in": "neither Raman nor infrared", "gruneisen_parameter": 1.9, "slope_cm-1_per_GPa": 1.6, "kinetic_energy_and_motion": "Y 67%, Sr 25%"}, {"frequency_cm-1": 105, "symmetry": "B1g", "allowed_in": "Raman", "gruneisen_parameter": 1.3, "slope_cm-1_per_GPa": 1.2, "kinetic_energy_and_motion": "Y 89%"}, {"frequency_cm-1": 107, "symmetry": "B3u", "allowed_in": "infrared", "gruneisen_parameter": 0.9, "slope_cm-1_per_GPa": 0.8, "kinetic_energy_and_motion": "Sr 51%, Y 39%"}, {"frequency_cm-1": 110, "symmetry": "B2g", "allowed_in": "Raman", "gruneisen_parameter": 0.4, "slope_cm-1_per_GPa": 0.4, "kinetic_energy_and_motion": "Sr 53%, Y 43%"}, {"frequency_cm-1": 111, "symmetry": "Ag", "allowed_in": "Raman", "gruneisen_parameter": 3.0, "slope_cm-1_per_GPa": 2.8, "kinetic_energy_and_motion": "Sr 84%"}, {"frequency_cm-1": 115, "symmetry": "B3g", "allowed_in": "Raman", "gruneisen_parameter": 1.2, "slope_cm-1_per_GPa": 1.2, "kinetic_energy_and_motion": "Y 93%"}, {"frequency_cm-1": 118, "symmetry": "B2u", "allowed_in": "infrared", "gruneisen_parameter": 1.6, "slope_cm-1_per_GPa": 1.6, "kinetic_energy_and_motion": "Y 74%, Sr 18%"}, {"frequency_cm-1": 129, "symmetry": "B1u", "allowed_in": "infrared", "gruneisen_parameter": 1.2, "slope_cm-1_per_GPa": 1.3, "kinetic_energy_and_motion": "Y 70%, O 16%"}, {"frequency_cm-1": 132, "symmetry": "B3g", "allowed_in": "Raman", "gruneisen_parameter": 1.3, "slope_cm-1_per_GPa": 1.5, "kinetic_energy_and_motion": "Y 93%"}, {"frequency_cm-1": 132, "symmetry": "Ag", "allowed_in": "Raman", "gruneisen_parameter": 2.9, "slope_cm-1_per_GPa": 3.3, "kinetic_energy_and_motion": "Sr 65%, Y 20%, O 15%"}, {"frequency_cm-1": 135, "symmetry": "B2g", "allowed_in": "Raman", "gruneisen_parameter": 1.5, "slope_cm-1_per_GPa": 1.7, "kinetic_energy_and_motion": "Sr 60%, Y 37%"}, {"frequency_cm-1": 141, "symmetry": "B1g", "allowed_in": "Raman", "gruneisen_parameter": 1.3, "slope_cm-1_per_GPa": 1.6, "kinetic_energy_and_motion": "Y 89%"}, {"frequency_cm-1": 148, "symmetry": "B3u", "allowed_in": "infrared", "gruneisen_parameter": 2.9, "slope_cm-1_per_GPa": 3.6, "kinetic_energy_and_motion": "Sr 40%, Y 37%, O 24%"}, {"frequency_cm-1": 150, "symmetry": "B2g", "allowed_in": "Raman", "gruneisen_parameter": 2.7, "slope_cm-1_per_GPa": 3.5, "kinetic_energy_and_motion": "O 54%, Y 29%, Sr 17%"}, {"frequency_cm-1": 153, "symmetry": "B1u", "allowed_in": "infrared", "gruneisen_parameter": 1.9, "slope_cm-1_per_GPa": 2.5, "kinetic_energy_and_motion": "Y 52%, O 27%, Sr 21%"}, {"frequency_cm-1": 166, "symmetry": "B3u", "allowed_in": "infrared", "gruneisen_parameter": 2.3, "slope_cm-1_per_GPa": 3.3, "kinetic_energy_and_motion": "Y 42%, Sr 34%, O 24%"}, {"frequency_cm-1": 177, "symmetry": "B1u", "allowed_in": "infrared", "gruneisen_parameter": 2.0, "slope_cm-1_per_GPa": 3.0, "kinetic_energy_and_motion": "Sr 50%, Y 38%"}, {"frequency_cm-1": 178, "symmetry": "Ag", "allowed_in": "Raman", "gruneisen_parameter": 1.19, "slope_cm-1_per_GPa": 1.8, "kinetic_energy_and_motion": "Y 56%, O 43%"}, {"frequency_cm-1": 193, "symmetry": "B2g", "allowed_in": "Raman", "gruneisen_parameter": 1.53, "slope_cm-1_per_GPa": 2.5, "kinetic_energy_and_motion": "Y 44%, O 40%, Sr 16%"}, {"frequency_cm-1": 202, "symmetry": "B1u", "allowed_in": "infrared", "gruneisen_parameter": 1.73, "slope_cm-1_per_GPa": 3.0, "kinetic_energy_and_motion": "O 63%, Y 19%, Sr 18%"}, {"frequency_cm-1": 202, "symmetry": "B2g", "allowed_in": "Raman", "gruneisen_parameter": 0.92, "slope_cm-1_per_GPa": 1.6, "kinetic_energy_and_motion": "Y 51%, Sr 35%"}, {"frequency_cm-1": 211, "symmetry": "B3u", "allowed_in": "infrared", "gruneisen_parameter": 1.03, "slope_cm-1_per_GPa": 1.9, "kinetic_energy_and_motion": "Y 55%, O 28%, Sr 17%"}, {"frequency_cm-1": 214, "symmetry": "Ag", "allowed_in": "Raman", "gruneisen_parameter": 0.84, "slope_cm-1_per_GPa": 1.5, "kinetic_energy_and_motion": "Y 91%"}, {"frequency_cm-1": 220, "symmetry": "B1u", "allowed_in": "infrared", "gruneisen_parameter": 1.46, "slope_cm-1_per_GPa": 2.7, "kinetic_energy_and_motion": "O 52%, Y 30%, Sr 19%"}, {"frequency_cm-1": 221, "symmetry": "Ag", "allowed_in": "Raman", "gruneisen_parameter": 2.19, "slope_cm-1_per_GPa": 4.1, "kinetic_energy_and_motion": "O 57%, Y 35%"}, {"frequency_cm-1": 227, "symmetry": "B2g", "allowed_in": "Raman", "gruneisen_parameter": 1.27, "slope_cm-1_per_GPa": 2.4, "kinetic_energy_and_motion": "Y 58%, O 30%"}, {"frequency_cm-1": 243, "symmetry": "B3u", "allowed_in": "infrared", "gruneisen_parameter": 1.13, "slope_cm-1_per_GPa": 2.3, "kinetic_energy_and_motion": "O 52%, Y 32%, Sr 16%"}, {"frequency_cm-1": 253, "symmetry": "B2g", "allowed_in": "Raman", "gruneisen_parameter": 0.78, "slope_cm-1_per_GPa": 1.7, "kinetic_energy_and_motion": "Y 91%"}, {"frequency_cm-1": 266, "symmetry": "B2u", "allowed_in": "infrared", "gruneisen_parameter": 2.42, "slope_cm-1_per_GPa": 5.5, "kinetic_energy_and_motion": "O 81%, Y 18%; stretches Y–O"}, {"frequency_cm-1": 271, "symmetry": "Au", "allowed_in": "neither Raman nor infrared", "gruneisen_parameter": 2.11, "slope_cm-1_per_GPa": 4.8, "kinetic_energy_and_motion": "O 88%; stretches Y–O"}, {"frequency_cm-1": 272, "symmetry": "Ag", "allowed_in": "Raman", "gruneisen_parameter": 0.71, "slope_cm-1_per_GPa": 1.6, "kinetic_energy_and_motion": "Y 56%, O 31%"}, {"frequency_cm-1": 280, "symmetry": "Au", "allowed_in": "neither Raman nor infrared", "gruneisen_parameter": 2.29, "slope_cm-1_per_GPa": 5.4, "kinetic_energy_and_motion": "O 89%; stretches Y–O"}, {"frequency_cm-1": 281, "symmetry": "B2u", "allowed_in": "infrared", "gruneisen_parameter": 1.98, "slope_cm-1_per_GPa": 4.7, "kinetic_energy_and_motion": "O 94%; stretches Y–O"}, {"frequency_cm-1": 285, "symmetry": "B3u", "allowed_in": "infrared", "gruneisen_parameter": 1.4, "slope_cm-1_per_GPa": 3.4, "kinetic_energy_and_motion": "O 76%, Y 23%; stretches Y–O"}, {"frequency_cm-1": 293, "symmetry": "B1g", "allowed_in": "Raman", "gruneisen_parameter": 2.16, "slope_cm-1_per_GPa": 5.3, "kinetic_energy_and_motion": "O 91%; stretches Y–O"}, {"frequency_cm-1": 295, "symmetry": "B1u", "allowed_in": "infrared", "gruneisen_parameter": 1.73, "slope_cm-1_per_GPa": 4.3, "kinetic_energy_and_motion": "O 65%, Y 34%; stretches Y–O"}, {"frequency_cm-1": 298, "symmetry": "B3u", "allowed_in": "infrared", "gruneisen_parameter": 1.6, "slope_cm-1_per_GPa": 4.0, "kinetic_energy_and_motion": "O 73%, Y 26%; stretches Y–O"}, {"frequency_cm-1": 299, "symmetry": "B3g", "allowed_in": "Raman", "gruneisen_parameter": 2.17, "slope_cm-1_per_GPa": 5.5, "kinetic_energy_and_motion": "O 94%; stretches Y–O"}, {"frequency_cm-1": 300, "symmetry": "B1u", "allowed_in": "infrared", "gruneisen_parameter": 1.01, "slope_cm-1_per_GPa": 2.6, "kinetic_energy_and_motion": "O 73%, Y 25%; stretches Y–O"}, {"frequency_cm-1": 316, "symmetry": "B3g", "allowed_in": "Raman", "gruneisen_parameter": 1.45, "slope_cm-1_per_GPa": 3.9, "kinetic_energy_and_motion": "O 98%; stretches Y–O"}, {"frequency_cm-1": 319, "symmetry": "B1g", "allowed_in": "Raman", "gruneisen_parameter": 1.49, "slope_cm-1_per_GPa": 4.0, "kinetic_energy_and_motion": "O 99%; stretches Y–O"}, {"frequency_cm-1": 321, "symmetry": "Ag", "allowed_in": "Raman", "gruneisen_parameter": 0.78, "slope_cm-1_per_GPa": 2.1, "kinetic_energy_and_motion": "O 65%, Y 31%; stretches Y–O"}, {"frequency_cm-1": 324, "symmetry": "B2g", "allowed_in": "Raman", "gruneisen_parameter": 1.3, "slope_cm-1_per_GPa": 3.6, "kinetic_energy_and_motion": "O 90%; stretches Y–O"}, {"frequency_cm-1": 331, "symmetry": "Au", "allowed_in": "neither Raman nor infrared", "gruneisen_parameter": 1.94, "slope_cm-1_per_GPa": 5.4, "kinetic_energy_and_motion": "O 99%; stretches Y–O"}, {"frequency_cm-1": 334, "symmetry": "Ag", "allowed_in": "Raman", "gruneisen_parameter": 1.56, "slope_cm-1_per_GPa": 4.4, "kinetic_energy_and_motion": "O 75%, Y 24%; stretches Y–O"}, {"frequency_cm-1": 334, "symmetry": "B2u", "allowed_in": "infrared", "gruneisen_parameter": 1.94, "slope_cm-1_per_GPa": 5.5, "kinetic_energy_and_motion": "O 99%; stretches Y–O"}, {"frequency_cm-1": 350, "symmetry": "B2g", "allowed_in": "Raman", "gruneisen_parameter": 1.6, "slope_cm-1_per_GPa": 4.7, "kinetic_energy_and_motion": "O 96%; stretches Y–O"}, {"frequency_cm-1": 355, "symmetry": "B3g", "allowed_in": "Raman", "gruneisen_parameter": 1.57, "slope_cm-1_per_GPa": 4.7, "kinetic_energy_and_motion": "O 99%; stretches Y–O"}, {"frequency_cm-1": 356, "symmetry": "B3u", "allowed_in": "infrared", "gruneisen_parameter": 1.26, "slope_cm-1_per_GPa": 3.8, "kinetic_energy_and_motion": "O 87%; stretches Y–O"}, {"frequency_cm-1": 357, "symmetry": "B1g", "allowed_in": "Raman", "gruneisen_parameter": 1.57, "slope_cm-1_per_GPa": 4.8, "kinetic_energy_and_motion": "O 100%; stretches Y–O"}, {"frequency_cm-1": 373, "symmetry": "B1u", "allowed_in": "infrared", "gruneisen_parameter": 1.45, "slope_cm-1_per_GPa": 4.6, "kinetic_energy_and_motion": "O 87%; stretches Y–O"}, {"frequency_cm-1": 384, "symmetry": "Ag", "allowed_in": "Raman", "gruneisen_parameter": 1.15, "slope_cm-1_per_GPa": 3.7, "kinetic_energy_and_motion": "O 94%; stretches Y–O"}, {"frequency_cm-1": 391, "symmetry": "B2g", "allowed_in": "Raman", "gruneisen_parameter": 0.67, "slope_cm-1_per_GPa": 2.2, "kinetic_energy_and_motion": "O 89%"}, {"frequency_cm-1": 406, "symmetry": "B1u", "allowed_in": "infrared", "gruneisen_parameter": 1.39, "slope_cm-1_per_GPa": 4.8, "kinetic_energy_and_motion": "O 98%; stretches Y–O"}, {"frequency_cm-1": 411, "symmetry": "Ag", "allowed_in": "Raman", "gruneisen_parameter": 1.15, "slope_cm-1_per_GPa": 4.0, "kinetic_energy_and_motion": "O 95%; stretches Y–O"}, {"frequency_cm-1": 418, "symmetry": "B3g", "allowed_in": "Raman", "gruneisen_parameter": 1.53, "slope_cm-1_per_GPa": 5.4, "kinetic_energy_and_motion": "O 94%; stretches Y–O"}, {"frequency_cm-1": 419, "symmetry": "B1g", "allowed_in": "Raman", "gruneisen_parameter": 1.53, "slope_cm-1_per_GPa": 5.4, "kinetic_energy_and_motion": "O 94%; stretches Y–O"}, {"frequency_cm-1": 419, "symmetry": "Au", "allowed_in": "neither Raman nor infrared", "gruneisen_parameter": 1.5, "slope_cm-1_per_GPa": 5.3, "kinetic_energy_and_motion": "O 95%; stretches Y–O"}, {"frequency_cm-1": 420, "symmetry": "B2u", "allowed_in": "infrared", "gruneisen_parameter": 1.51, "slope_cm-1_per_GPa": 5.3, "kinetic_energy_and_motion": "O 95%; stretches Y–O"}, {"frequency_cm-1": 428, "symmetry": "Ag", "allowed_in": "Raman", "gruneisen_parameter": 1.05, "slope_cm-1_per_GPa": 3.8, "kinetic_energy_and_motion": "O 98%; stretches Y–O"}, {"frequency_cm-1": 433, "symmetry": "B3u", "allowed_in": "infrared", "gruneisen_parameter": 1.49, "slope_cm-1_per_GPa": 5.5, "kinetic_energy_and_motion": "O 97%; stretches Y–O"}, {"frequency_cm-1": 434, "symmetry": "B2g", "allowed_in": "Raman", "gruneisen_parameter": 1.04, "slope_cm-1_per_GPa": 3.8, "kinetic_energy_and_motion": "O 98%; stretches Y–O"}, {"frequency_cm-1": 478, "symmetry": "Ag", "allowed_in": "Raman", "gruneisen_parameter": 1.05, "slope_cm-1_per_GPa": 4.2, "kinetic_energy_and_motion": "O 99%; stretches Y–O"}, {"frequency_cm-1": 480, "symmetry": "B3u", "allowed_in": "infrared", "gruneisen_parameter": 0.9, "slope_cm-1_per_GPa": 3.7, "kinetic_energy_and_motion": "O 89%; stretches Y–O"}, {"frequency_cm-1": 482, "symmetry": "B1u", "allowed_in": "infrared", "gruneisen_parameter": 0.83, "slope_cm-1_per_GPa": 3.4, "kinetic_energy_and_motion": "O 89%"}, {"frequency_cm-1": 485, "symmetry": "B2g", "allowed_in": "Raman", "gruneisen_parameter": 1.02, "slope_cm-1_per_GPa": 4.2, "kinetic_energy_and_motion": "O 89%"}, {"frequency_cm-1": 544, "symmetry": "B1u", "allowed_in": "infrared", "gruneisen_parameter": 0.93, "slope_cm-1_per_GPa": 4.3, "kinetic_energy_and_motion": "O 95%; stretches Y–O"}, {"frequency_cm-1": 550, "symmetry": "B3u", "allowed_in": "infrared", "gruneisen_parameter": 0.78, "slope_cm-1_per_GPa": 3.6, "kinetic_energy_and_motion": "O 86%; stretches Y–O"}, {"frequency_cm-1": 553, "symmetry": "B2g", "allowed_in": "Raman", "gruneisen_parameter": 1.09, "slope_cm-1_per_GPa": 5.1, "kinetic_energy_and_motion": "O 93%; stretches Y–O"}, {"frequency_cm-1": 587, "symmetry": "B3u", "allowed_in": "infrared", "gruneisen_parameter": 0.95, "slope_cm-1_per_GPa": 4.7, "kinetic_energy_and_motion": "O 98%; stretches Y–O"}, {"frequency_cm-1": 600, "symmetry": "B1u", "allowed_in": "infrared", "gruneisen_parameter": 0.9, "slope_cm-1_per_GPa": 4.5, "kinetic_energy_and_motion": "O 94%; stretches Y–O"}, {"frequency_cm-1": 605, "symmetry": "Ag", "allowed_in": "Raman", "gruneisen_parameter": 0.94, "slope_cm-1_per_GPa": 4.8, "kinetic_energy_and_motion": "O 96%; stretches Y–O"}, {"frequency_cm-1": 617, "symmetry": "B2g", "allowed_in": "Raman", "gruneisen_parameter": 0.9, "slope_cm-1_per_GPa": 4.7, "kinetic_energy_and_motion": "O 93%; stretches Y–O"}], "bulk_modulus_GPa": 118, "percent_change_of_axes_for_1_percent_of_volume": {"a": 0.49, "b": 0.2, "c": 0.31}}, "ground_state": {"method": "r²SCAN", "program": "dft", "energy_above_hull_meV_per_atom": 0, "magnetic_order": "none"}, "notes_on_the_results": {"notes": ["A separate calculation of its harmonic spectrum, by frozen waves, found no imaginary mode at its own wavevectors."]}, "run_times": {"this_property": ["r²SCAN relaxation in a fixed cell, 8 runs (28 atoms, 96 k-points): from 21 s (3 steps) to 29 s (5 steps) on 16 vCPUs (AMD EPYC), summing to 3.2 min.", "r²SCAN DFPT Γ-point phonons with their ground state, 3 runs (28 atoms, 24 k-points): 42 to 60 s each on 16 vCPUs (AMD EPYC), summing to 2.6 min.", "Together these used 93 vCPU-minutes."]}}